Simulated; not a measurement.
{"material": "amorphous SiO₂/largely crystalline HfO₂ with an oxide layer of 75% Ca and 25% Sr", "family": "dipole layers between amorphous silica and largely crystalline hafnia", "design": {"dopant": "Sr", "codopant": "Ca", "share": 75}, "added_cations_1e14_per_cm2": {"Ca": 5.44, "Sr": 1.81}, "method": "Learned potentials made this structure. NEP89 quenched the two films, and PET-MAD relaxed them, and then, with every mass set to 25 u, melted the middle of the stack at 5000 K, held it at 3200 K for 4.5 ps, cooled it to 1400 K in 9 ps and then to 100 K, and relaxed it. r²SCAN at 500 eV (PAW, Γ point, dipole correction) then relaxed it for up to 12 steps, towards 0.12 eV/Å. Atoms tagged 0 stayed where the potentials put them, and those tagged 2 moved as one body. The undoped stacks' and crystalline oxides' values were calculated beforehand in the DFT code, with the same PAW files. A threshold shift is the vacuum step of a blank, which is the same stack with a layer of HfO₂, less this stack's.", "check_against_measurements": "This method missed its check: for six elements, differences between mean shifts were 0.32 V off, where 0.25 was allowed and predicting no change gives 0.44. That supports a large change's direction, and not its size. The other quantities are unchecked. No measured shift was compared for Ca. Measured with Sr alone, in other stacks: the most negative of five caps of unknown dose (Kirsch et al., Applied Physics Letters, 2008), whose shifts were 0.25 to 0.6 V in size (Sivasubramani et al., VLSI Symposium 2007).", "limits": "There is no silicon channel, gate metal or fixed charge, and the layer was put at the interface by hand. The potentials have no explicit long-range electrostatics. PET-MAD's energies favour large dipoles more than r²SCAN's do, so it probably exaggerates differences between layers. The slab's free faces can set its gap. The melt's height is fixed by an assumed volume for each oxide, which the added thickness mostly repeats.", "note": "This is one small glass. Its step scatters from glass to glass by 0.6 to 1.2 V, depending on the layer, so only the mean of many is a prediction. A state's shares are as the DFT code divides it among the atoms, and another division would give other shares.", "zero_of_the_shifts": "The blank only adds HfO₂ to HfO₂, which should shift nothing, yet its vacuum step lies 0.26 ± 0.05 V from that of the stack with no layer, for an unknown cause. So the zero of these shifts is unsure by about that much, and those from the blank were mostly more negative than the measured ones.", "threshold_shift_of_all_cells_V": {"mean": -0.994, "standard_error": 0.088, "cells": 128, "mean_from_the_stack_with_no_layer": -0.729}, "r2SCAN": {"vacuum_step_hafnia_less_silica_eV": -1.535, "slab_gap_eV": 3.62, "highest_filled_state_shares": {"Si": 0.04, "O": 0.94, "Hf": 0.01, "Ca": 0.02, "Sr": 0.0}, "lowest_empty_state_shares": {"Si": 0.0, "O": 0.42, "Hf": 0.57, "Ca": 0.0, "Sr": 0.0}, "threshold_shift_V": 0.683, "largest_force_left_eV_per_angstrom": 0.113, "dopants": {"Ca": {"effective_coordination_number": 4.5, "oxygen_bond_angstrom": 2.313, "share_of_its_oxygens_on_Si": 0.6, "share_of_its_oxygens_on_Hf": 0.52}, "Sr": {"effective_coordination_number": 6.59, "oxygen_bond_angstrom": 2.661, "share_of_its_oxygens_on_Si": 0.27, "share_of_its_oxygens_on_Hf": 0.93}}, "Si_O_Si_bridges": 41, "oxygens_on_one_Si": 14, "O_O_bonds": 0}, "structure_from_the_learned_potentials": {"cell_angstrom": [10.5, 10.5, 29.0], "elements": "Si O Si O O O O O O Si O O O O Si Si O Si O Si O O O O Si O Si Si O O Si O O Si Si Si O O O Si O Si O O O Si Si Si Si O O O O O O O O O O O Si Si O O Si O O Si O O O O O O O Hf Hf O O Hf O O O Hf O O Hf O Hf O O Hf O Hf O O Hf Hf O O Hf O O Hf O O O O Hf Hf Hf O O O O O Hf O Hf O O O O O O O O Hf Hf O O O Hf Hf Hf O O O O O O Hf Hf O Ca Ca O Sr O O O O Ca O O Ca O Sr Ca Ca", "tags": "0001010000110101000111100111100111110110010100100001100100011101111000111121211111212121212121111122121121212222111221222221121112212212122212221111111111111111", "positions_angstrom": [[9.522, 5.212, 6.641], [1.116, 10.161, 7.852], [8.882, 2.516, 6.634], [2.834, 0.073, 9.638], [2.77, 6.05, 5.809], [8.395, 3.514, 12.926], [8.828, 3.955, 5.857], [6.67, 3.954, 9.207], [2.35, 8.626, 5.927], [1.227, 9.735, 6.262], [0.0, 7.439, 12.982], [6.045, 8.252, 12.268], [7.623, 1.512, 6.367], [4.157, 10.112, 11.97], [9.323, 7.994, 6.581], [3.381, 4.378, 9.367], [2.025, 3.406, 5.546], [4.542, 7.228, 9.092], [2.175, 1.933, 7.597], [3.205, 9.514, 10.792], [8.892, 1.61, 10.75], [0.975, 1.795, 9.897], [2.06, 6.193, 12.281], [5.944, 7.46, 8.273], [6.15, 8.318, 6.893], [1.952, 8.818, 11.546], [1.122, 7.435, 11.82], [9.678, 8.056, 9.712], [0.214, 3.207, 11.932], [8.635, 5.38, 8.009], [1.447, 2.0, 6.14], [7.315, 10.074, 10.862], [6.183, 2.149, 11.151], [1.732, 3.129, 16.647], [7.527, 8.698, 11.686], [1.589, 2.797, 11.075], [1.71, 0.561, 5.419], [4.272, 3.091, 9.616], [3.969, 7.985, 13.704], [3.375, 7.465, 6.377], [9.518, 6.581, 5.799], [9.108, 3.042, 11.529], [7.717, 8.217, 6.473], [4.271, 5.754, 9.762], [3.365, 7.484, 8.002], [2.111, 4.739, 6.522], [0.786, 6.021, 16.638], [8.258, 4.146, 8.984], [6.875, 0.624, 7.533], [3.033, 4.495, 7.818], [9.944, 7.774, 8.087], [0.897, 2.199, 15.657], [2.668, 2.279, 12.082], [5.924, 9.937, 6.986], [8.842, 2.826, 8.232], [9.812, 9.674, 10.031], [4.935, 7.755, 5.922], [0.576, 4.932, 7.021], [10.242, 9.147, 5.893], [0.36, 7.192, 10.39], [8.531, 0.201, 9.989], [5.824, 2.639, 9.709], [5.98, 1.523, 8.526], [8.265, 7.699, 10.557], [4.901, 9.175, 13.158], [8.92, 4.249, 10.445], [5.32, 10.295, 14.214], [1.67, 0.915, 8.749], [10.326, 1.927, 6.262], [8.086, 10.448, 8.379], [2.063, 4.174, 10.273], [4.185, 8.26, 10.276], [3.121, 10.358, 17.434], [9.531, 8.55, 18.778], [1.595, 4.488, 23.577], [9.176, 7.916, 14.506], [8.6, 5.933, 22.046], [7.757, 6.242, 14.547], [6.39, 1.727, 17.279], [6.601, 6.709, 16.312], [10.261, 5.8, 17.846], [1.52, 0.854, 19.876], [6.843, 2.097, 21.571], [5.284, 3.641, 16.778], [1.588, 2.044, 23.514], [4.999, 7.786, 16.577], [3.344, 3.34, 23.153], [1.799, 5.828, 19.879], [6.845, 3.347, 23.157], [7.674, 8.452, 16.005], [5.098, 9.738, 23.573], [10.135, 1.918, 19.319], [10.342, 7.34, 21.556], [3.34, 6.757, 18.874], [7.106, 6.942, 18.298], [1.817, 8.385, 19.353], [6.688, 1.537, 19.243], [6.757, 4.502, 13.843], [6.848, 10.067, 21.76], [8.601, 9.745, 23.571], [7.153, 4.936, 19.16], [3.348, 4.811, 21.761], [9.696, 0.868, 17.603], [6.363, 8.15, 19.62], [10.344, 10.066, 21.75], [4.036, 5.214, 17.813], [3.343, 2.09, 21.565], [6.334, 2.998, 15.056], [5.098, 0.681, 22.051], [10.348, 8.594, 23.139], [1.596, 0.678, 22.038], [10.336, 2.094, 21.559], [8.54, 0.797, 19.975], [10.03, 9.274, 15.767], [4.477, 8.5, 19.267], [8.596, 2.052, 23.523], [5.098, 5.929, 22.05], [8.476, 3.189, 19.006], [3.349, 8.592, 23.143], [6.858, 7.345, 21.564], [3.351, 7.338, 21.561], [3.35, 10.063, 21.753], [5.092, 4.49, 23.581], [1.037, 3.03, 18.157], [4.939, 0.712, 19.9], [1.597, 7.297, 23.509], [5.718, 3.417, 19.071], [8.728, 9.563, 17.401], [0.049, 7.022, 19.433], [8.607, 7.301, 23.522], [6.847, 4.818, 21.767], [5.337, 4.579, 12.634], [8.596, 0.685, 22.045], [1.597, 5.924, 22.042], [3.006, 10.0, 19.313], [5.091, 2.047, 23.527], [6.915, 9.788, 18.459], [5.103, 7.298, 23.52], [8.597, 4.495, 23.578], [10.346, 4.812, 21.757], [8.73, 5.961, 20.011], [6.853, 8.595, 23.149], [10.343, 3.341, 23.149], [1.599, 9.738, 23.564], [4.74, 1.849, 12.72], [5.277, 10.07, 16.479], [7.093, 4.729, 17.162], [8.597, 2.806, 16.389], [8.366, 8.94, 13.03], [5.335, 5.302, 15.382], [5.332, 6.136, 19.948], [3.354, 2.843, 16.776], [3.516, 6.653, 15.445], [1.56, 4.673, 16.04], [2.001, 6.987, 17.142], [1.23, 0.105, 16.25], [0.005, 6.45, 15.302], [3.208, 3.354, 19.497], [4.293, 6.396, 12.065], [0.503, 5.057, 13.455]]}, "structure_after_r2SCAN": {"cell_angstrom": [10.5, 10.5, 29.0], "elements": "Si O Si O O O O O O Si O O O O Si Si O Si O Si O O O O Si O Si Si O O Si O O Si Si Si O O O Si O Si O O O Si Si Si Si O O O O O O O O O O O Si Si O O Si O O Si O O O O O O O Hf Hf O O Hf O O O Hf O O Hf O Hf O O Hf O Hf O O Hf Hf O O Hf O O Hf O O O O Hf Hf Hf O O O O O Hf O Hf O O O O O O O O Hf Hf O O O Hf Hf Hf O O O O O O Hf Hf O Ca Ca O Sr O O O O Ca O O Ca O Sr Ca Ca", "tags": "0001010000110101000111100111100111110110010100100001100100011101111000111121211111212121212121111122121121212222111221222221121112212212122212221111111111111111", "positions_angstrom": [[9.522, 5.212, 6.641], [1.116, 10.161, 7.852], [8.882, 2.516, 6.634], [2.872, 0.082, 9.632], [2.77, 6.05, 5.809], [8.545, 3.277, 12.928], [8.828, 3.955, 5.857], [6.67, 3.954, 9.207], [2.35, 8.626, 5.927], [1.227, 9.735, 6.262], [0.179, 7.225, 12.805], [6.197, 8.177, 12.182], [7.623, 1.512, 6.367], [4.272, 10.093, 11.962], [9.323, 7.994, 6.581], [3.408, 4.373, 9.358], [2.025, 3.406, 5.546], [4.542, 7.228, 9.092], [2.175, 1.933, 7.597], [3.278, 9.541, 10.788], [8.974, 1.555, 10.699], [1.012, 1.772, 9.916], [2.341, 6.211, 12.107], [5.944, 7.46, 8.273], [6.15, 8.318, 6.893], [2.029, 8.863, 11.572], [1.324, 7.39, 11.689], [9.8, 8.041, 9.69], [0.309, 3.158, 11.897], [8.635, 5.38, 8.009], [1.447, 2.0, 6.14], [7.422, 10.006, 10.865], [6.238, 2.096, 11.13], [2.121, 2.838, 16.311], [7.694, 8.624, 11.652], [1.685, 2.758, 11.058], [1.71, 0.561, 5.419], [4.292, 3.086, 9.613], [4.169, 7.94, 13.665], [3.375, 7.465, 6.377], [9.518, 6.581, 5.799], [9.214, 2.961, 11.486], [7.717, 8.217, 6.473], [4.303, 5.745, 9.733], [3.365, 7.484, 8.002], [2.111, 4.739, 6.522], [1.126, 5.678, 16.393], [8.258, 4.146, 8.984], [6.875, 0.624, 7.533], [3.033, 4.495, 7.818], [9.944, 7.774, 8.087], [1.266, 1.914, 15.33], [2.78, 2.289, 12.078], [5.924, 9.937, 6.986], [8.842, 2.826, 8.232], [9.891, 9.657, 10.005], [4.935, 7.755, 5.922], [0.576, 4.932, 7.021], [10.242, 9.147, 5.893], [0.572, 7.22, 10.251], [8.591, 0.156, 9.959], [5.842, 2.628, 9.714], [5.98, 1.523, 8.526], [8.42, 7.623, 10.532], [5.09, 9.118, 13.073], [8.94, 4.194, 10.451], [5.625, 10.199, 14.103], [1.67, 0.915, 8.749], [10.326, 1.927, 6.262], [8.086, 10.448, 8.379], [2.089, 4.152, 10.26], [4.225, 8.264, 10.272], [3.533, 10.022, 17.13], [10.067, 8.192, 18.466], [2.093, 4.11, 23.264], [9.431, 7.676, 14.333], [9.098, 5.556, 21.734], [8.005, 6.066, 14.311], [6.886, 1.389, 16.955], [6.972, 6.447, 16.127], [10.653, 5.348, 17.611], [1.996, 0.532, 19.565], [7.341, 1.72, 21.258], [5.634, 3.36, 16.525], [2.086, 1.667, 23.202], [5.359, 7.48, 16.497], [3.842, 2.963, 22.841], [2.279, 5.456, 19.599], [7.343, 2.97, 22.845], [8.004, 8.228, 15.856], [5.596, 9.361, 23.261], [10.612, 1.6, 18.99], [10.84, 6.962, 21.243], [3.843, 6.448, 18.683], [7.605, 6.599, 18.054], [2.336, 8.04, 19.118], [7.178, 1.208, 18.929], [6.914, 4.353, 13.654], [7.346, 9.69, 21.448], [9.099, 9.368, 23.259], [7.682, 4.557, 18.818], [3.846, 4.434, 21.449], [10.159, 0.591, 17.277], [6.844, 7.816, 19.363], [10.842, 9.689, 21.437], [4.421, 4.879, 17.563], [3.841, 1.713, 21.253], [6.382, 2.734, 14.705], [5.596, 0.304, 21.739], [10.846, 8.216, 22.827], [2.094, 0.301, 21.726], [10.834, 1.716, 21.247], [9.051, 0.441, 19.653], [10.409, 8.987, 15.532], [4.966, 8.216, 19.059], [9.094, 1.674, 23.21], [5.596, 5.552, 21.738], [8.918, 2.844, 18.698], [3.847, 8.215, 22.831], [7.356, 6.968, 21.252], [3.849, 6.961, 21.248], [3.848, 9.686, 21.44], [5.59, 4.113, 23.269], [1.489, 2.723, 17.837], [5.422, 0.397, 19.584], [2.095, 6.92, 23.196], [6.179, 3.085, 18.747], [9.202, 9.287, 17.195], [0.552, 6.646, 19.122], [9.105, 6.924, 23.209], [7.345, 4.44, 21.455], [5.524, 4.553, 12.442], [9.094, 0.308, 21.732], [2.095, 5.547, 21.73], [3.474, 9.678, 19.007], [5.589, 1.67, 23.215], [7.388, 9.467, 18.251], [5.601, 6.92, 23.207], [9.095, 4.118, 23.266], [10.844, 4.434, 21.445], [9.219, 5.599, 19.721], [7.351, 8.218, 22.837], [10.841, 2.964, 22.837], [2.097, 9.361, 23.252], [4.89, 1.791, 12.796], [5.73, 9.777, 16.304], [7.521, 4.394, 16.813], [8.941, 2.388, 15.886], [8.565, 8.828, 12.974], [5.652, 5.095, 15.212], [5.777, 5.81, 19.644], [3.735, 2.533, 16.413], [3.856, 6.44, 15.315], [1.937, 4.391, 15.695], [2.302, 6.65, 16.961], [1.674, -0.196, 15.843], [0.272, 6.17, 15.124], [3.643, 3.002, 19.202], [4.544, 6.397, 11.976], [0.91, 4.928, 13.294]]}, "run_times": ["melt and quench of 2 cells with the learned potential PET-MAD, 64 runs (160 atoms): 1,913 to 5,039 s each on 4 vCPUs (AMD EPYC, Intel Xeon).", "r²SCAN relaxation, 128 runs (160 atoms): 140 to 830 s each on 16 vCPUs (AMD EPYC, Intel Xeon).", "HSE06 single point, 4 runs (160 atoms): 437 to 638 s each on 16 vCPUs (AMD EPYC)."]}